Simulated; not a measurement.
{"formula": "Ba3Y2O5Cl2", "space_group": "I4/mmm", "property": "relaxed structure and formation energy", "method": {"name": "r²SCAN", "program": "dft", "known_error": "On oxides and halides in our tests, it missed measured formation enthalpies by 0.07 eV per atom and volumes by 1% on average. Its competing phases and elements may have used any of our builds. Put on one zero, their energies agreed within 0.13 meV per atom in nine of ten, but about one magnetic run in fifty ended in another state."}, "notes": ["A learned potential took the relaxation's first steps, and DFT finished it. No distortion of lower symmetry was looked for, except any that an order of spins or orbitals brings, so the crystal may be unstable against one.", "The hull is built from a list of measured and predicted phases of these elements, in the same method. Most of those were relaxed by a learned potential and then loosely by DFT, which in a few left the potential's cell as it was.", "In our tests the cohesive energies of 22 transition metals missed by 0.4 eV per atom on average, and a compound carries its elements' errors in proportion.", "A label such as Ba1 counts that element's sites, in the structure's order.", "The formation energy is relative to bcc Ba, hcp Y (ferromagnetic in r²SCAN, unlike the real metal; the moments lower that metal by about 40 meV per Y atom), O₂ molecules and Cl₂ molecules.", "Our list of phases has no other structure of this formula, so none was compared.", "The gap in r²SCAN is typically 20 to 30% too narrow, by our tests."], "structure": {"cell": {"a": 4.421, "c": 24.933}, "sites": [["Ba", "2a", 0, 0, 0], ["Ba", "4e", 0, 0, 0.1617], ["Y", "4e", 0, 0, 0.4145], ["O", "2b", 0, 0, 0.5], ["O", "8g", 0, 0.5, 0.0968], ["Cl", "4e", 0, 0, 0.2947]], "relaxed_in": "r²SCAN", "before_relaxation": {"source": "a calculated one from the Open Quantum Materials Database", "space_group": "I4/mmm", "cell": {"a": 4.428, "c": 24.977}, "sites": [["Ba", "2a", 0, 0, 0], ["Ba", "4e", 0, 0, 0.1625], ["Y", "4e", 0, 0, 0.4145], ["O", "2b", 0, 0, 0.5], ["O", "8g", 0, 0.5, 0.0969], ["Cl", "4e", 0, 0, 0.2945]]}}, "values": {"formation_energy_eV_per_atom": -3.322, "energy_above_hull_meV_per_atom": 0, "cohesive_energy_eV_per_atom": 5.92, "band_gap_eV": 4.2, "gap_is_direct": true, "least_direct_gap_eV": 4.2, "density_g_per_cm3": 5.05, "volume_Å3_per_atom": 20.31, "magnetic_order": "none", "dimensions_of_bonding": 3, "is_polar": false, "nearest_neighbours_Å": {"Y–O": 2.13, "Ba–O": 2.74, "Y–Cl": 2.99}, "neighbours": {"Ba1": "12 O (4 at 3.13 and 8 at 3.27 Å) [BaO₁₂ cuboctahedron]", "Ba2": "4 O at 2.74 Å and 5 Cl (4 at 3.31 and 1 at 3.32 Å)", "Y": "5 O (1 at 2.13 and 4 at 2.23 Å) and 1 Cl at 2.99 Å [YO₅Cl octahedron, uneven bonds, angles 83 to 97°]", "O1": "2 Y at 2.13 Å (180° apart) and 4 Ba at 3.13 Å", "O2": "2 Y at 2.23 Å (166° apart) and 4 Ba (2 at 2.74 and 2 at 3.27 Å)", "Cl": "1 Y at 2.99 Å and 5 Ba (4 at 3.31 and 1 at 3.32 Å)"}, "shortest_distances_of_other_pairs_Å": {"Ba–Y": 3.66}, "lowest_mixture_of_other_formulas": [{"formula": "Ba2YO3Cl", "space_group": "P4/nmm", "share_of_atoms": 0.467, "formation_energy_eV_per_atom": -3.257, "structure_is_from": "OQMD"}, {"formula": "BaY2O4", "space_group": "Pnma", "share_of_atoms": 0.35, "formation_energy_eV_per_atom": -3.585, "structure_is_from": "the Materials Project"}, {"formula": "Ba4OCl6", "space_group": "P6_3mc", "share_of_atoms": 0.183, "formation_energy_eV_per_atom": -2.983, "structure_is_from": "the Materials Project"}], "energy_above_that_mixture_meV_per_atom": -1}, "notes_on_the_results": {"notes": ["Through its 12 O, Ba1 shares faces with 6 Ba and 8 Y, and corners with 12 Ba. Through its 4 O and 5 Cl, Ba2 shares faces with 5 Ba and 4 Y, edges with 4 Ba, and corners with 8 Ba and 1 Y. Through its 5 O and 1 Cl, Y shares faces with 8 Ba, and corners with 1 Ba and 5 Y (Y–O–Y 166 to 180°).", "The relaxed crystal is itself among the listed phases, one from OQMD.", "No moments survive from a start with parallel spins.", "The band gap is direct, at the zone-boundary point k = (0, 0, 1). The valence bands are as high at Γ, to within 0.01 eV. Here k is in the reciprocal axes of the conventional cell."]}, "run_times": {"relaxation_and_ground_state": ["The learned potential PET-MAD, first guess at the structure, which DFT may not use (12 atoms): 11 s on 4 vCPUs (Intel Xeon).", "r²SCAN single point, 2 runs (12 atoms): 8 s (49 k-points, spin-polarised) and 8 s (144 k-points) on 4 vCPUs.", "r²SCAN relaxation (12 atoms, 49 k-points, 6 steps): 12 s on 4 vCPUs (Intel Xeon).", "r²SCAN single point with band energies, 3 runs (12 atoms, 49 k-points): from 8 s (bands at 7 k-points) to 13 s (bands at 46 k-points) on 4 vCPUs (Intel Xeon), summing to 33 s.", "Together these used 4.8 vCPU-minutes."]}}